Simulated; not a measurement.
{"formula": "LaYO3", "space_group": "Pnma", "property": "point defect", "of": {"defect": "interstitial La"}, "method": {"name": "r²SCAN supercell at one k-point, searched from several starting structures in PBEsol, corrected for its size, and set against HSE06's band edges, with the energies of the states that are stable or nearly so from a larger supercell of 200 atoms", "program": "VASP 6.6.1, with our DFT code for the band edges and the permittivity, and pydefect 0.10.1 for the correction", "known_error": "This sort of defect wasn't checked systematically, but donors' levels deeper than 0.1 eV were 0.4 eV from measured ones on average, and anion vacancies' 0.6 eV; formation energies were 0.5 eV off for Schottky and Frenkel pairs, nearly all in halides, and a like calculation of neutral oxygen vacancies was 0.8 eV off; those tests had no larger supercell."}, "notes": ["Charges from +3 to −3 were calculated, in a supercell of 80 atoms whose images lie 11.8 Å apart. There, at one mean-value k-point, away from Γ, VASP relaxed 39 defect structures with PBEsol, and then, with r²SCAN, the best at each charge that the defect held. A relaxation stops, often at its first step in the second functional, once it is predicted to gain under 4 meV more in the first or 8 meV in the second, and that gain is counted. One that runs out of steps may have up to 50 meV left. The size correction (after Kumagai and Oba) uses a static permittivity of 29 to 58 by axis.", "The remaining notes are on the crystal's structure and ground state.", "The gap in r²SCAN is typically 20 to 30% too narrow, by our tests."], "caution": "Some of these results are doubtful; see the notes after them.", "values": {"host_band_gap_eV": 6.31, "stable_charges": null, "transition_levels": [{"charges": "+3/+2", "above_valence_band_eV": 4.15, "below_conduction_band_eV": 2.16}, {"charges": "+2/+1", "above_valence_band_eV": null, "below_conduction_band_eV": null}, {"charges": "+1/0", "above_valence_band_eV": null, "below_conduction_band_eV": null}, {"charges": "0/-1", "above_valence_band_eV": 4.61, "below_conduction_band_eV": 1.7}, {"charges": "-1/-3", "above_valence_band_eV": 5.13, "below_conduction_band_eV": 1.18}], "formation_energy_with_fermi_level_at_valence_band_top_eV": {"+3": -7.17, "+2": -3.02, "+1": null, "0": 5.99, "-1": 10.6, "-2": 16.06, "-3": 20.86}, "formation_energy_with_fermi_level_in_mid_gap_eV": 2.29, "growth_for_these_energies": {"favours_the_defect": "most", "chemical_potentials_from_elements_at_0_K_eV": {"La": 0.0}, "in_equilibrium_with": ["the phases into which the crystal would decompose, in its place", "elemental La"]}, "opposite_growth": {"chemical_potentials_from_elements_at_0_K_eV": {"La": -7.56}, "in_equilibrium_with": ["the phases into which the crystal would decompose, in its place", "O₂ gas at 1000 K and 1 bar", "solid La₂O₃ from the Materials Project"], "adds_to_formation_energy_eV": 7.56}, "unpaired_electrons": {"+3": 0, "+2": 1, "+1": 0, "0": 1, "-1": 0, "-3": 0}}, "structure": {"cell": {"a": 6.089, "b": 8.526, "c": 5.884}, "sites": [["La", "4c", 0.049, 0.25, 0.4843], ["Y", "4a", 0, 0, 0], ["O", "4c", 0.4405, 0.25, 0.6296], ["O", "8d", 0.1937, 0.569, 0.692]], "relaxed_in": "r²SCAN", "starting_structure": "a calculated one from the Materials Project"}, "ground_state": {"method": "r²SCAN", "program": "our DFT code", "energy_above_hull_meV_per_atom": 16, "magnetic_order": "none"}, "notes_on_the_results": {"notes": ["Aligned by the mean electrostatic potential, HSE06's valence-band top lies 0.73 eV below r²SCAN's, and its conduction-band bottom 0.56 eV above r²SCAN's, whose gap is 5.02 eV with the supercell's settings. Unless it is said below, a deep level stays put while those edges move, so its depth changes by that edge's shift.", "With r²SCAN, VASP also relaxed the states that are stable or nearly so in a larger supercell, of 200 atoms whose images lie 15.8 Å apart, and corrected them likewise. That changed their energies by −0.12 eV at +3, −0.28 eV at +2, +0.07 eV at +1, −0.05 eV at 0, −0.05 eV at −1, −0.11 eV at −2 and −0.64 eV at −3. The results include those changes, while the structures, the relaxation that follows a capture and any other state's energy are the first cell's. Counting from the valence-band top, the first cell alone gave (+3/+2) at 4.31 eV; (+2/0) at 4.39 eV; (0/−1) at 4.61 eV; (−1/−3) at 5.43 eV. Not all of that is settled. A still larger cell might move (+3/+2), (+2/0), (−1/−3) and the formation energy by up to as much again, either way.", "The level (−1/−3) takes more than one electron at once (negative U), and there the charge −2 lies 0.33 eV higher.", "At a charge of +3, it has 4 O at 2.14 to 2.33 Å, and one La atom has moved 0.8 Å away from it. At a charge of +2, with one unpaired electron and 63% of the atoms' spin on two La, it has 5 O at 2.28 to 2.54 Å, and one Y atom has moved 1.2 Å away from it. At a charge of 0, with one unpaired electron and 70% of the atoms' spin on two La, it has 5 O at 2.38 to 2.70 Å and 1 La at 2.63 Å, and one O atom has moved 1.2 Å away from it. At a charge of −1, it has 5 O at 2.43 to 2.72 Å and 1 La at 2.61 Å, and one O atom has moved 1.1 Å away from it. At a charge of −3, it has 5 O at 2.47 to 2.68 Å, 1 La at 2.63 Å and 1 Y at 2.95 Å, and one O atom has moved 1.1 Å away from it.", "At a charge of +1 it or the atoms near it can rearrange, but the best such structure that was found misses being stable by 0.40 eV where it comes nearest: it has 5 O at 2.28 to 2.61 Å and 1 La at 2.69 Å, and one La atom has moved 1.5 Å away from it.", "These energies put the crystal 16 meV per atom above its competing phases of other formulas, which is within the functional's error, so it is taken as level with them, which narrows the chemical potentials' range or fixes them.", "The following capture's numbers are only for information, and aren't settled, since the energy of one of its two charges isn't. At a charge of 0 the defect can capture a hole from the valence-band top, which frees 4.10 eV. The atoms then rearrange, by 71.1 amu^½ Å in mass-weighted distance, and give 0.79 eV to phonons, so the emission peaks at 3.31 eV. Of that relaxation, 0.38 eV is the correction for the cell's size, mostly for the ions' polarisation beyond it. The motion and its forces are only those within the cell. An atom moves by 1.5 Å or more, so that distance is too long if a like site lies nearer. By the forces that set off that motion, the phonons' mean energy is 50 meV, and so the Huang–Rhys factor is 16. That makes the band 0.47 eV wide at half its height in the cold, and 0.54 eV at 300 K. The two states' parabolas cross 3.5 eV up, which is the classical barrier to capture without light. Any error in HSE06's gap passes into these energies. This capture is at the level (+1/0), 4.10 eV above the valence-band top and 2.21 eV below the conduction-band bottom. That isn't among the levels above, since the state at a charge of +1 misses being stable by 0.40 eV where it comes nearest. In that state, it has 5 O at 2.28 to 2.61 Å and 1 La at 2.69 Å, and one La atom has moved 1.5 Å away from it.", "Where La has a partly filled d or f shell, its levels are less sure, since r²SCAN misplaces such a shell. Much of the conduction-band bottom lies on La, whose 4f levels r²SCAN misplaces, so the defect's levels are less sure than usual.", "The closed shell at a charge of +1 came out unstable beside a stable open one, from whose structure it wasn't started. So a lower form or spin of it may have been missed, and its energy and levels aren't settled.", "These numbers aren't settled, and are only for information. The charges that came out stable are +3, +2, 0, −1 and −3. With the Fermi level at the valence-band top, the formation energy came out at 1.88 eV at a charge of +1. Counted from the valence-band top, the runs put the level (+2/0) at 4.50 eV.", "O₂ is taken as no richer than at 1000 K and 1 bar, and all else is at 0 K. With the Fermi level less than 2.39 eV above the valence-band top its energy is below zero, so it would form until it had pushed the Fermi level back.", "Each charge's spin was chosen at a k-point that splits degenerate levels, and in PBEsol unless another came close there, so a higher one may be the true one. Only its likeliest places were calculated, so a lower one may have been missed. Only the nearest neighbours are listed, so longer bonds may be left out. HSE06 often makes so wide a gap too narrow, by a few tenths of an eV or, in the widest, by over 2 eV, so levels may lie further from one edge or both than is given, and one just inside the true gap may be missed. The edges' error also passes into the formation energies of charged states, and of those with a shallow or localised carrier."]}, "run_times": {"this_property": ["Our DFT code, r²SCAN single point (20 atoms, 36 k-points): 6 s on 4 vCPUs (AMD EPYC 9R45).", "Our DFT code, HSE06 single point with band energies (20 atoms, 24 k-points, bands at 8 k-points): 1.9 min on 16 vCPUs (AMD EPYC).", "Our DFT code, r²SCAN single point with band energies (20 atoms, 64 k-points, bands at 4 k-points): 11 s on 4 vCPUs (AMD EPYC).", "Our DFT code, r²SCAN DFPT Γ-point phonons, permittivity and Born charges with their ground state (20 atoms, 36 k-points, further k-points of its own for the field's response): 5 s on one H100 GPU.", "pydefect, finite-size charge corrections, 51 runs: 2 to 4 s each on 4 vCPUs, summing to 2.0 min.", "Its runs, timed or not, include those on the perfect crystal, and any on an element, but not those behind its hull of competing phases."]}}